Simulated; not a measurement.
{"formula": "WNCl3", "space_group": "P-1", "property": "spin–orbit splittings at the band edges", "method": {"name": "r²SCAN with spin–orbit coupling", "program": "dft", "known_error": "In our tests on 11 semiconductors with no atom heavier than tellurium, r²SCAN's split-off energies were typically 5% under the measured ones (in Carrier and Wei, arXiv:cond-mat/0403409), while its gaps are usually too narrow, and its spin splittings have had only one test against measurement (Sakano et al., arXiv:1205.3005)."}, "notes": ["The bands, and so the gap, were made self-consistent with spin–orbit coupling, with no atom moved.", "The crystal has an inversion, which with time reversal keeps every level twofold, so no band's spins are split.", "Coordinates of k are in the reciprocal axes of the conventional cell.", "The remaining notes are on the crystal's structure and ground state.", "The gap of a halide in r²SCAN+rVV10 is typically 25 to 35% too narrow, by our tests."], "structure": {"cell": {"a": 7.808, "b": 8.139, "c": 9.092, "alpha": 98.05, "beta": 106.27, "gamma": 112.07}, "sites": [["W", "2i", 0.0138, 0.0582, 0.2282], ["W", "2i", 0.1284, 0.3552, 0.6205], ["N", "2i", 0.063, 0.2251, 0.3927], ["N", "2i", 0.0556, 0.1638, 0.6886], ["Cl", "2i", 0.07, 0.231, 0.0458], ["Cl", "2i", 0.193, 0.652, 0.4755], ["Cl", "2i", 0.2202, 0.5835, 0.8434], ["Cl", "2i", 0.3212, 0.0631, 0.2882], ["Cl", "2i", 0.3228, 0.048, 0.8846], ["Cl", "2i", 0.4483, 0.4087, 0.6608]], "relaxed_in": "r²SCAN+rVV10", "starting_structure": "a calculated one from the Materials Project"}, "values": {"r²SCAN_gap_without_the_coupling_eV": 2.07, "r²SCAN_gap_with_the_coupling_eV": 2.01, "valence_top_at": "zone-boundary point k = (0.5, 0, 0)", "conduction_bottom_at": "zone-boundary point k = (−0.5, 0.5, 0.5)", "valence_spin_splitting_meV": 0, "valence_spin_splitting_coefficient_α_eV_Å": 0, "conduction_spin_splitting_meV": 0, "conduction_spin_splitting_coefficient_α_eV_Å": 0}, "ground_state": {"method": "r²SCAN+rVV10", "program": "dft", "energy_above_hull_meV_per_atom": 3, "magnetic_order": "none"}, "notes_on_the_results": {"notes": ["Without the coupling, neither edge is a threefold level that lies clear of the other bands, so no split-off energy is given."]}, "run_times": {"this_property": ["r²SCAN single point (20 atoms, 3×3×3 k-mesh): 19 s on 4 vCPUs (Intel Xeon).", "r²SCAN single point (20 atoms, 100 k-points): 20 s on 16 vCPUs (Intel Xeon).", "r²SCAN single point with band energies, 2 runs (20 atoms, 3×3×3 k-mesh): 11 s (bands at 44 k-points) and 18 s (bands at 94 k-points) on 16 vCPUs (Intel Xeon).", "r²SCAN+SOC single point with band energies (20 atoms, 3×3×3 k-mesh, with a search for the band edges over many further k-points): 29 s on 16 vCPUs (Intel Xeon).", "Together these used 22 vCPU-minutes."]}}